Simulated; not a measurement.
{"formula": "Rb2CeSc2Se6", "space_group": "C2/m", "property": "band gap under pressure", "method": {"name": "r²SCAN+rVV10, from cells of slightly less and more volume with the shape and atoms relaxed, at 0 K", "program": "dft", "known_error": "In our tests of r²SCAN on nine mostly stiff crystals without moments, the gap's dE/d ln V was on average 1.0 eV from the measured one and its dE/dP 7 meV per GPa, though a soft crystal's error per GPa can be many times that."}, "notes": ["The remaining notes are on the crystal's structure and ground state.", "r²SCAN leaves the 4f electron of trivalent Ce at the Fermi level, which can make an insulator a metal. A partly filled 4f shell has several states in r²SCAN, and a calculation can end in one that is up to 0.1 eV per atom above the lowest."], "caution": "Some of these results are doubtful; see the notes after them.", "values": {"gap_slope_with_pressure_meV_per_GPa": 12.7, "gap_slope_with_log_volume_eV": -0.43, "least_direct_gap_slope_with_log_volume_eV": -0.53, "hydrostatic_bulk_modulus_GPa": 33.9}, "structure": {"cell": {"a": 6.919, "b": 12.068, "c": 8.357, "beta": 105.78}, "sites": [["Rb", "4g", 0, 0.1641, 0], ["Ce", "2c", 0, 0, 0.5], ["Sc", "4h", 0, 0.333, 0.5], ["Se", "4i", 0.2856, 0, 0.311], ["Se", "8j", 0.2346, 0.1724, 0.6884]], "relaxed_in": "r²SCAN+rVV10", "starting_structure": "a calculated one from the Alexandria database"}, "ground_state": {"method": "r²SCAN+rVV10", "program": "dft", "energy_above_hull_meV_per_atom": 21, "band_gap_eV": 1.05, "magnetic_order": "none"}, "notes_on_the_results": {"notes": ["With 2% less and more volume (steps of 0.02 in ln V), and the shape and atoms relaxed, the pressure changes by +0.71 and −0.64 GPa, which is a bulk modulus of 33.9 GPa. Each 1% of volume changes a by 0.28%, b by 0.27% and c by 0.45%, and the angles too.", "The r²SCAN+rVV10 gap changes by +9 meV when squeezed and by −8 meV when stretched, so dE/d ln V is −0.43 eV and dE/dP is 12.7 meV per GPa.", "The least direct gap changes by +11 meV when squeezed and by −10 meV when stretched, so its dE/d ln V is −0.53 eV and its dE/dP is 15.6 meV per GPa.", "A slope of under 1 eV in the volume is within the method's error, so even its sign is unsure.", "The remaining notes are on the crystal's structure and ground state.", "At its size, the gap in r²SCAN+rVV10 is typically 20 to 40% too narrow, by our tests, and can be under half the real one.", "Its Ce comes out tetravalent, with no moment, which is doubtful in a compound without N, O, F or Cl: in our tests Ce was trivalent in all 30 such compounds that had a gap and a measured structure, though most of their formulas ask for that. So the real crystal, if it exists, may have moments on Ce, and then a narrower gap or none, whatever the method's usual error."]}, "run_times": {"this_property": ["r²SCAN+rVV10 relaxation in a fixed cell, 7 runs (11 atoms, 108 k-points): from 10 s to 31 s (both of those: 3 steps) on 16 vCPUs, summing to 2.1 min.", "r²SCAN+rVV10 single point with band energies, 3 runs (11 atoms, 30 k-points): from 5 s (bands at 45 k-points) to 9 s (bands at 61 k-points) on 16 vCPUs, summing to 19 s.", "Together these used 38 vCPU-minutes."]}}